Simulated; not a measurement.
{"formula": "HgSnCl4", "space_group": "C2/c", "property": "band gap", "method": {"name": "HSE06, without phonons or spin–orbit coupling, but for the values that name the coupling", "program": "dft", "known_error": "In our tests on 31 oxides and halides of Zn, Cd, Ga, In, Ge, Sn or Sb, HSE06's gap was nearly always narrower than the measured one, by 0.55 eV on average."}, "notes": ["HSE06's band edges were sought on its k-mesh, at points where the ground state's bands lie at or near their edges, and where its own levels pointed to a narrower gap. So a place that symmetry doesn't fix is usually taken from those bands, and is only rough.", "The change that spin–orbit coupling makes to the gap is from HSE06 made self-consistent with it.", "Coordinates of k are in the reciprocal axes of the conventional cell."], "structure": {"cell": {"a": 9.922, "b": 14.599, "c": 6.812, "beta": 136.77}, "sites": [["Hg", "4e", 0, 0.1892, 0.25], ["Sn", "4e", 0, 0.5825, 0.25], ["Cl", "8f", 0.1879, 0.205, 0.1638], ["Cl", "8f", 0.2231, 0.4569, 0.3248]], "relaxed_in": "r²SCAN+rVV10", "starting_structure": "a calculated one from the Alexandria database"}, "values": {"band_gap_eV": 3.41, "gap_type": "indirect", "valence_top_at": "near k = (0.39, 0.08, −0.06)", "conduction_bottom_at": "near k = (0.62, 1, −0.36)", "least_direct_gap_eV": 3.51, "least_direct_gap_at": "zone-boundary point k = (0, 1, 0)", "band_gap_with_spin_orbit_eV": 3.41, "least_direct_gap_with_spin_orbit_eV": 3.5}, "ground_state": {"method": "r²SCAN+rVV10", "program": "dft", "energy_above_hull_meV_per_atom": 29, "band_gap_eV": 2.68, "band_gap_with_spin_orbit_eV": 2.68, "magnetic_order": "none"}, "run_times": {"this_property": ["HSE06 single point with band energies, 2 runs (12 atoms): 14 s (16 k-points, bands at 2 k-points) and 34 s (32 k-points, bands at 6 k-points) on 16 vCPUs (Intel Xeon).", "HSE06+SOC single point with band energies (12 atoms, 16 k-points, bands at 2 k-points): 69 s on 16 vCPUs (Intel Xeon).", "Together these used 31 vCPU-minutes."]}}